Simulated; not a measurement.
{"material": "AlN with B on 25% of the cation sites, with the dopants confined to every second basal plane, stress-free", "series": ["AlN with 12 B on cation sites, in a cell of 48 formula units, stress-free: the dopants' arrangement changes", "AlN with 12 X on cation sites, in a cell of 48 formula units, with the dopants confined to every second basal plane, stress-free: the element X changes", "AlN with n B on cation sites, in a cell of 48 formula units, with the dopants confined to every second basal plane, stress-free: the number n changes"], "method": "Plane-wave PAW DFT in our DFT code, with static nuclei, in a neutral periodic cell of 48 formula units, Al36B12N48. Structures were searched with the learned potential PET-MAD, which also proposed the steps, and relaxed on r²SCAN+rVV10's forces at the k-point (¼, ¼, ¼). Values in r²SCAN, PBEsol and LDA are each relaxed again in that functional, on its own lattice, and HSE06's are single points on the r²SCAN+rVV10 structures. Energies, gaps and charges are taken on four k-points that include Γ, after a search for lower electronic states, which also tries spin in the main method, and in the others if the gap is narrow. A gap is between the last filled and the first empty level there, a defect's included. The smooth cutoff is centred at 570 eV, or 510 eV in HSE06. The cell's size and c/a are free, and it keeps its hexagonal or cubic shape. Coordinations are Hoppe's effective ones, with their weighted bond lengths. The layered structure is the wurtzite's own cell, relaxed with each column's mean buckling held at zero, so it needn't be a minimum. Rock salt and zinc blende have a quasi-random arrangement of their own. Two cells' levels are lined up by the mean electrostatic potential at their N atoms. There is no vibrational, surface or interface energy.", "known_errors": ["The checks against measurements give mean differences, for r²SCAN+rVV10 unless another method is named. Our marks were set beforehand. A value's is in brackets, and changes between compositions or stresses have to be within 50% of their size, with 80% going the right way.", "The lattice constant a, against AlScN and GaScN films: 0.8% off on 13 values (mark 1%); the changes are 31% off; 9 of 9 go the right way. This met our marks.", "The ratio c/a, against AlScN, AlBN, GaScN and ZnMgO films: 0.9% off on 20 values (mark 1.5%); the changes are 33% off; 12 of 12 go the right way. This met our marks.", "The HSE06 gap, against AlScN, AlBN, AlYN and ZnMgO films: 12% off on 13 values (mark 10%); the changes are 39% off; 7 of 8 go the right way. This missed our marks.", "The dopant's share past which rock salt is lower than wurtzite, against where it first appears in films: 33% off on 4 values (mark 25%). This missed our marks. It's 49% against 35 to 40% in AlScN, 37% against 58% in ZnMgO, and 19% against 30% in AlCrN.", "Other dopants weren't checked, nor the effects of vacancies or strain.", "VASP's r²SCAN+rVV10 differs by 1% on 7 energies (of 339 meV per formula unit on average).", "In undoped crystals, on 33 energies (of 350 meV per formula unit on average), the differences from the RPA are 3% for r²SCAN+rVV10, 5% for r²SCAN, 9% for PBEsol, 6% for LDA and 4% for HSE06.", "A doped cell's stress-free phases are searched twice, the second time harder. So a lower form may remain.", "Another quasi-random arrangement of the dopants changed 36 energies between phases by 5% on average, and 27 meV per formula unit at most."], "energy_over_the_wurtzite_phase_meV_per_formula_unit": {"layered hexagonal (held flat)": {"r²SCAN+rVV10": 323.6, "r²SCAN": 324.6, "PBEsol": 296.7, "LDA": 305.5, "HSE06": 320.2, "methods_agree_on_the_sign": "yes"}, "zinc blende": {"r²SCAN+rVV10": 17.9, "r²SCAN": 21.3, "PBEsol": 8.3, "LDA": 4.6, "HSE06": 20.2, "methods_agree_on_the_sign": "yes"}}, "lowest_of_these": {"r²SCAN+rVV10": "wurtzite", "r²SCAN": "wurtzite", "PBEsol": "wurtzite", "LDA": "wurtzite", "HSE06": "wurtzite"}, "changes": {"from": "AlN with B on 25% of the cation sites, stress-free", "the wurtzite phase's own energy, in meV per formula unit": {"r²SCAN+rVV10": 25.9, "r²SCAN": 23.4, "PBEsol": 33.0, "LDA": 35.8, "HSE06": 28.3, "methods_agree_on_the_sign": "yes"}, "the layered hexagonal (held flat) phase's energy over the wurtzite phase's, in meV per formula unit": {"r²SCAN+rVV10": 32.5, "r²SCAN": 36.8, "PBEsol": 16.1, "LDA": 14.6, "HSE06": 26.4, "methods_agree_on_the_sign": "yes"}, "the zinc blende phase's energy over the wurtzite phase's, in meV per formula unit": {"r²SCAN+rVV10": -25.9, "r²SCAN": -23.3, "PBEsol": -33.0, "LDA": -35.8, "HSE06": -28.3, "methods_agree_on_the_sign": "yes"}, "the wurtzite phase's gap, in eV": {"r²SCAN+rVV10": -0.48, "r²SCAN": -0.49, "PBEsol": -0.47, "LDA": -0.5, "HSE06": -0.45, "methods_agree_on_the_sign": "yes"}, "the wurtzite phase's last filled and first empty levels, in eV": {"HSE06": [0.08, -0.37]}}, "phases": {"wurtzite": {"search": "PET-MAD relaxed 67 starts, of which 67 kept this phase, and r²SCAN+rVV10 refined 5.", "r²SCAN+rVV10": {"a_A": 3.009, "c_A": 4.762, "c_over_a": 1.583, "mean_u": 0.3765, "least_and_most_buckling_of_a_column_A": [0.44, 0.82], "volume_per_cation_site_A3": 18.66, "by_element": {"Al": {"coordination": 3.9, "bond_A": 1.87, "bader_charge_e": 2.5}, "B": {"coordination": 3.5, "bond_A": 1.604, "bader_charge_e": 2.21}, "N": {"coordination": 3.3, "bond_A": 1.76, "bader_charge_e": -2.43}}}, "r²SCAN": {"a_A": 3.013, "c_A": 4.767}, "PBEsol": {"a_A": 3.013, "c_A": 4.771}, "LDA": {"a_A": 2.989, "c_A": 4.737}, "gap_eV": {"r²SCAN+rVV10": 3.96, "r²SCAN": 3.96, "PBEsol": 3.31, "LDA": 3.32, "HSE06": 4.74}}, "layered hexagonal (held flat)": {"r²SCAN+rVV10": {"a_A": 3.254, "c_A": 4.026, "c_over_a": 1.237, "mean_u": 0.5, "least_and_most_buckling_of_a_column_A": [0.0, 0.0], "volume_per_cation_site_A3": 18.46, "by_element": {"Al": {"coordination": 4.5, "bond_A": 1.929, "bader_charge_e": 2.52}, "B": {"coordination": 3.0, "bond_A": 1.51, "bader_charge_e": 2.26}, "N": {"coordination": 3.1, "bond_A": 1.726, "bader_charge_e": -2.45}}}, "r²SCAN": {"a_A": 3.259, "c_A": 4.032}, "PBEsol": {"a_A": 3.264, "c_A": 4.028}, "LDA": {"a_A": 3.239, "c_A": 3.991}, "gap_eV": {"r²SCAN+rVV10": 3.55, "r²SCAN": 3.57, "PBEsol": 2.95, "LDA": 2.95, "HSE06": 4.43}, "last_filled_and_first_empty_levels'_shifts_from_the_wurtzite_phase_eV": {"HSE06": [0.13, -0.18]}}, "rock salt": {"search": "PET-MAD relaxed 27 starts, of which 0 kept this phase, and r²SCAN+rVV10 refined 2.", "not_found": "In r²SCAN+rVV10 it distorted past our own limit of 0.40 Å rms. It ended 0.40 Å rms from that lattice's sites. That end lies at +525.3 meV per formula unit from the wurtzite phase."}, "zinc blende": {"search": "PET-MAD relaxed 51 starts, of which 51 kept this phase, and r²SCAN+rVV10 refined 2.", "r²SCAN+rVV10": {"a_A": 4.187, "volume_per_cation_site_A3": 18.35, "by_element": {"Al": {"coordination": 4.0, "bond_A": 1.869, "bader_charge_e": 2.49}, "B": {"coordination": 3.9, "bond_A": 1.646, "bader_charge_e": 2.18}, "N": {"coordination": 3.6, "bond_A": 1.783, "bader_charge_e": -2.41}}}, "r²SCAN": {"a_A": 4.195}, "PBEsol": {"a_A": 4.192}, "LDA": {"a_A": 4.16}, "gap_eV": {"r²SCAN+rVV10": 3.66, "r²SCAN": 3.42, "PBEsol": 2.99, "LDA": 3.05, "HSE06": 4.32}, "last_filled_and_first_empty_levels'_shifts_from_the_wurtzite_phase_eV": {"HSE06": [-0.68, -1.1]}}}, "r²SCAN+rVV10_structure_of_the_wurtzite_phase": {"cell_A": [[9.026, 0.0, 0.0], [0.0, 10.422, 0.0], [0.0, 0.0, 9.524]], "fractional_positions": {"Al": "0.0063 0.9899 0.0004; 0.1764 0.2549 0.9987; 0.0027 0.1665 0.2500; 0.1761 0.4229 0.2430; 0.0068 0.9943 0.5023; 0.1760 0.2501 0.5012; 0.9997 0.1663 0.7503; 0.1702 0.4245 0.7501; 0.0028 0.6765 0.2249; 0.1732 0.9106 0.2509; 0.0103 0.5115 0.4956; 0.0095 0.6658 0.7582; 0.1736 0.9094 0.7460; 0.3313 0.1566 0.2456; 0.4943 0.4142 0.2321; 0.4920 0.2487 0.4997; 0.3385 0.1591 0.7523; 0.4938 0.4219 0.7514; 0.3336 0.6673 0.2487; 0.4924 0.9117 0.2482; 0.3347 0.6659 0.7439; 0.4956 0.9127 0.7530; 0.8254 0.2477 0.9981; 0.6658 0.1648 0.2413; 0.8406 0.4231 0.2285; 0.6557 0.9964 0.5003; 0.8318 0.2553 0.4957; 0.6604 0.1639 0.7568; 0.8303 0.4193 0.7532; 0.6556 0.5107 0.9961; 0.6562 0.6700 0.2455; 0.8299 0.9188 0.2429; 0.6551 0.5070 0.4912; 0.8348 0.7516 0.5001; 0.6629 0.6717 0.7489; 0.8263 0.9131 0.7586", "B": "0.0663 0.5311 0.0111; 0.1918 0.7481 0.0035; 0.1802 0.7514 0.5027; 0.3381 0.9812 0.0088; 0.4945 0.1914 0.0173; 0.3341 0.9838 0.5052; 0.3442 0.5158 0.0026; 0.4897 0.7573 0.0085; 0.3320 0.5028 0.5010; 0.4886 0.7520 0.5049; 0.6471 0.9917 0.0129; 0.7725 0.7786 0.0180", "N": "0.0043 0.9965 0.1950; 0.1704 0.2524 0.1935; 0.0042 0.1671 0.4462; 0.1879 0.4282 0.4410; 0.9993 0.9944 0.7011; 0.1719 0.2513 0.7004; 0.0024 0.1632 0.9453; 0.1795 0.4390 0.9494; 0.0134 0.5076 0.1623; 0.1757 0.7525 0.1687; 0.0193 0.6833 0.4296; 0.1874 0.9040 0.4509; 0.9994 0.5007 0.6891; 0.1687 0.7471 0.6672; 0.0588 0.6616 0.9480; 0.1918 0.9043 0.9464; 0.3317 0.9943 0.1708; 0.4961 0.2406 0.1657; 0.3339 0.1384 0.4427; 0.4760 0.4224 0.4350; 0.3344 0.9963 0.6719; 0.4987 0.2519 0.6938; 0.3503 0.1451 0.9524; 0.4736 0.4508 0.9392; 0.3364 0.5068 0.1673; 0.4948 0.7512 0.1715; 0.3337 0.6697 0.4500; 0.4788 0.9042 0.4482; 0.3327 0.5018 0.6651; 0.4980 0.7512 0.6709; 0.3446 0.6799 0.9505; 0.4921 0.9120 0.9576; 0.6582 0.9962 0.1774; 0.8346 0.2490 0.1916; 0.6610 0.1672 0.4355; 0.8376 0.4280 0.4302; 0.6625 0.9977 0.6936; 0.8290 0.2480 0.6931; 0.6421 0.1411 0.9577; 0.8117 0.4127 0.9418; 0.6641 0.5026 0.1914; 0.8219 0.7533 0.1660; 0.6434 0.6836 0.4417; 0.8302 0.9192 0.4377; 0.6634 0.5039 0.6871; 0.8381 0.7475 0.6960; 0.6549 0.6959 0.9511; 0.8035 0.9115 0.9586"}}, "run_times": ["one phase's search with PET-MAD, and its r²SCAN+rVV10 relaxations in our DFT code, 4 runs (96 atoms): 146 to 356 s each on 8 vCPUs (AMD EPYC).", "one phase's search with PET-MAD, and its r²SCAN+rVV10 relaxations in our DFT code, 2 runs (96 atoms): 203 to 329 s each on 4 vCPUs (AMD EPYC).", "one route's r²SCAN+rVV10 relaxations and elastic bands in our DFT code, with starts and steps from PET-MAD (96 atoms): 1,706 s on 8 vCPUs (Intel Xeon).", "r²SCAN+rVV10 single points in our DFT code, with a search for lower electronic states and Bader charges (96 atoms): 297 s on 8 vCPUs (AMD EPYC).", "the phases, bands and saddle relaxed again in r²SCAN, in our DFT code, with steps from PET-MAD (96 atoms): 833 s on 8 vCPUs (Intel Xeon).", "r²SCAN single points in our DFT code, with a search for lower electronic states (96 atoms): 74 s on 8 vCPUs (AMD EPYC 9755).", "the phases, bands and saddle relaxed again in PBEsol, in our DFT code, with steps from PET-MAD (96 atoms): 735 s on 8 vCPUs (Intel Xeon).", "PBEsol single points in our DFT code, with a search for lower electronic states (96 atoms): 74 s on 8 vCPUs (Intel Xeon).", "the phases, bands and saddle relaxed again in LDA, in our DFT code, with steps from PET-MAD (96 atoms): 630 s on 8 vCPUs (Intel Xeon).", "LDA single points in our DFT code, with a search for lower electronic states (96 atoms): 33 s on 8 vCPUs (AMD EPYC).", "HSE06 single points in our DFT code, with a search for lower electronic states (96 atoms): 647 s on 16 vCPUs (AMD EPYC 9755)."]}